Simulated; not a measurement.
{"formula": "Ca6GaAl2", "space_group": "Immm", "property": "relaxed structure and formation energy", "method": {"name": "r²SCAN", "program": "dft", "known_error": "On alloys and other crystals with few anions or none in our tests, it missed measured formation enthalpies by 0.05 eV per atom and volumes by 1.5% on average. Its competing phases and elements may have used any of our builds. Put on one zero, their energies agreed within 0.13 meV per atom in nine of ten, but about one magnetic run in fifty ended in another state."}, "notes": ["A learned potential took the relaxation's first steps, and DFT finished it. No distortion of lower symmetry was looked for, except any that an order of spins or orbitals brings, so the crystal may be unstable against one.", "The hull is built from a list of measured and predicted phases of these elements, in the same method. Most of those were relaxed by a learned potential and then loosely by DFT, which in a few left the potential's cell as it was.", "The states at the Fermi level are averaged over about 0.1 eV.", "A label such as Ca1 counts that element's sites, in the structure's order.", "The formation energy is relative to fcc Ca, α-Ga and fcc Al.", "Our list of phases has no other structure of this formula, so none was compared."], "caution": "Some of these results are doubtful; see the notes after them.", "values": {"formation_energy_eV_per_atom": -0.209, "energy_above_hull_meV_per_atom": 72, "cohesive_energy_eV_per_atom": 2.71, "band_gap_eV": 0.0, "states_at_fermi_level_per_eV_per_atom": 0.57, "unenhanced_sommerfeld_coefficient_mJ_per_K2_per_mol_of_atoms": 1.34, "density_g_per_cm3": 2.15, "volume_Å3_per_atom": 31.28, "magnetic_order": "ferromagnetic", "kind_of_order_is_decided_in_this_method": false, "net_moment_μB_per_formula_unit": 0.93, "dimensions_of_bonding": 3, "is_polar": false, "nearest_neighbours_Å": {"Al–Al": 2.6, "Ca–Al": 3.17, "Ca–Ga": 3.26}, "neighbours": {"Ca1": "3 Al (1 at 3.17 and 2 at 3.18 Å), 1 Ga at 3.47 Å and 9 Ca at 3.61 to 4.00 Å", "Ca2": "2 Al at 3.21 and 3.40 Å, 2 Ga at 3.30 and 3.35 Å and 9 Ca at 3.65 to 3.93 Å", "Ca3": "1 Ga at 3.26 Å, 3 Al (2 at 3.28 and 1 at 3.32 Å) and 9 Ca at 3.55 to 4.00 Å", "Ga1": "8 Ca (4 at 3.26 and 4 at 3.35 Å)", "Ga2": "8 Ca (4 at 3.30 and 4 at 3.47 Å)", "Al1 and Al2": "1 Al at 2.60 to 2.82 Å and 8 Ca at 3.17 to 3.40 Å"}, "shortest_distances_of_other_pairs_Å": {"Ga–Al": 3.66}, "lowest_mixture_of_other_formulas": [{"formula": "Ca8Al3", "space_group": "P-1", "share_of_atoms": 0.405, "formation_energy_eV_per_atom": -0.185, "structure_is_from": "the Materials Project"}, {"formula": "Ca28Ga11", "space_group": "Imm2", "share_of_atoms": 0.394, "formation_energy_eV_per_atom": -0.362, "structure_is_from": "the Materials Project"}, {"formula": "Ca4Al5", "space_group": "P6_3/mmc", "share_of_atoms": 0.201, "formation_energy_eV_per_atom": -0.315, "structure_is_by_analogy": true}], "energy_above_that_mixture_meV_per_atom": 72}, "structure": {"cell": {"a": 10.133, "b": 10.328, "c": 10.76}, "sites": [["Ca", "8l", 0, 0.2866, 0.3321], ["Ca", "8m", 0.1924, 0, 0.253], ["Ca", "8n", 0.1754, 0.2648, 0], ["Ga", "2a", 0, 0, 0], ["Ga", "2c", 0.5, 0.5, 0], ["Al", "4e", 0.3608, 0, 0], ["Al", "4j", 0.5, 0, 0.3792]], "relaxed_in": "r²SCAN", "before_relaxation": {"source": "a calculated one from the Alexandria database", "space_group": "Immm", "cell": {"a": 10.163, "b": 10.336, "c": 10.741}, "sites": [["Ca", "8l", 0, 0.2859, 0.3315], ["Ca", "8m", 0.1938, 0, 0.2535], ["Ca", "8n", 0.176, 0.264, 0], ["Ga", "2a", 0, 0, 0], ["Ga", "2c", 0.5, 0.5, 0], ["Al", "4e", 0.3578, 0, 0], ["Al", "4j", 0.5, 0, 0.3783]]}}, "notes_on_the_results": {"notes": ["The magnetic order is undecided, since a rougher run with opposed spins, which are slight within the atomic spheres, ended near or below parallel spins and wasn't followed up. DFT often gives a metal weak moments that the real one lacks, so this one's may not be real."]}, "run_times": {"relaxation_and_ground_state": ["The learned potential PET-MAD, first guess at the structure, which DFT may not use (18 atoms): 12 s on 4 vCPUs (AMD EPYC).", "r²SCAN single point, 2 runs (18 atoms): 7 s (72 k-points, light settings) and 17 s (3×3×3 k-mesh, spin-polarised) on 4 vCPUs (AMD EPYC).", "r²SCAN single point, 11 runs (18 atoms): from 8 s (192 k-points) to 34 s (72 k-points, spin-polarised, light settings) on 16 vCPUs, summing to 3.6 min.", "r²SCAN relaxation, 4 runs (18 atoms): from 11 s (72 k-points, 4 steps) to 37 s (192 k-points, 5 steps) on 16 vCPUs, summing to 98 s.", "r²SCAN single point with band energies (18 atoms, 192 k-points, bands at 90 k-points, spin-polarised): 1.7 min on 16 vCPUs (Intel Xeon).", "Together these used 1.9 vCPU-hours."]}}